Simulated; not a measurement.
{"formula": "Ca2AgCoN2", "space_group": "Pmmm", "property": "band gap", "method": {"name": "HSE06, without phonons or spin–orbit coupling", "program": "dft", "known_error": "In our tests on 44 magnetic insulators of 3d metals, HSE06 missed the measured gap, mostly an edge of absorption, by 0.7 eV on average, and was usually too wide."}, "notes": ["Whether the gap is direct is judged in the zone of the magnetic cell, which is twice as large as the crystal's primitive cell and folds its bands.", "HSE06 can open a false gap in a magnetic chalcogenide, pnictide or intermetallic compound of V, Cr, Fe, Co or Ni that is really a metal, or make a real gap far too wide: in one of our tests three times the measured one.", "The remaining notes are on the crystal's structure and ground state.", "r²SCAN can choose the wrong magnetic order, or give one to a crystal that really has none."], "structure": {"cell": {"a": 3.513, "b": 4.108, "c": 6.709}, "sites": [["Ag", "1a", 0, 0, 0], ["Ca", "2t", 0.5, 0.5, 0.2504], ["Co", "1c", 0, 0, 0.5], ["N", "1d", 0.5, 0, 0.5], ["N", "1e", 0, 0.5, 0]], "relaxed_in": "r²SCAN", "starting_structure": "a calculated one from the Open Quantum Materials Database"}, "values": {"band_gap_eV": 1.05, "gap_type": "direct", "least_direct_gap_eV": 1.05}, "ground_state": {"method": "r²SCAN", "program": "dft", "energy_above_hull_meV_per_atom": 130, "band_gap_eV": 0.39, "magnetic_order": "antiferromagnetic"}, "run_times": {"this_property": ["HSE06 single point with band energies (12 atoms, 45 k-points, bands at 5 k-points, spin-polarised): 24 s on 16 vCPUs (AMD EPYC)."]}}